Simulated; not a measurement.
{"formula": "BiNi2ScO6", "space_group": "R3", "property": "magnetic ordering temperature, exchange couplings and magnons", "method": {"name": "r²SCAN linear response, with a classical Monte Carlo", "program": "The DFT code and UppASD 6.0.2"}, "notes": ["The spins are turned slightly, with all the electrons free to relax, and the energy is mapped on E = −Σ J e·e over pairs of unit vectors, so a positive J favours parallel spins.", "The response leaves out the U with which the crystal was relaxed.", "The Curie–Weiss temperature is much rougher than an ordering temperature, and can have the wrong sign where couplings compete.", "A coupling's neighbours are the number of such pairs that an atom of its first site has, on average.", "With the same couplings, quantum spins S would have mean-field and Curie–Weiss temperatures (S + 1)/S times as large as these classical ones.", "An element's sites are numbered as they come in the structure.", "The values leave out spin–orbit coupling.", "The remaining notes are on the crystal's structure and ground state.", "In our tests on oxides of divalent Mn or Ni, the gap in r²SCAN with a U was mostly too narrow, by up to 1.8 eV.", "r²SCAN+U can choose the wrong magnetic order, or give one to a crystal that really has none."], "values": {"curie_temperature_K": 116, "mean_field_temperature_K": 160, "curie_weiss_temperature_K": -163, "model_keeps_the_order": true, "magnon_bandwidth_meV": 46, "mean_spins_with_what_they_induce_μB": {"Ni1": 1.93, "Ni2": 1.93}, "chief_couplings": [{"pair": "Ni1–Ni2", "distance_Å": 3.84, "neighbours": 3, "spins": "opposed", "J_meV": -7.43}, {"pair": "Ni1–Ni2", "distance_Å": 3.86, "neighbours": 3, "spins": "opposed", "J_meV": -6.43}, {"pair": "Ni1–Ni1", "distance_Å": 5.26, "neighbours": 6, "spins": "parallel", "J_meV": 0.19}, {"pair": "Ni2–Ni2", "distance_Å": 5.26, "neighbours": 6, "spins": "parallel", "J_meV": -0.17}, {"pair": "Ni2–Ni2", "distance_Å": 5.63, "neighbours": 6, "spins": "parallel", "J_meV": -0.23}]}, "structure": {"cell": {"a": 5.264, "c": 14.206}, "sites": [["Bi", "3a", 0, 0, 0], ["Ni", "3a", 0, 0, 0.2038], ["Ni", "3a", 0, 0, 0.7028], ["Sc", "3a", 0, 0, 0.4963], ["O", "9b", 0.0357, 0.6751, 0.7697], ["O", "9b", 0.0375, 0.3615, 0.2703]], "relaxed_in": "r²SCAN+U (U = 2.4 eV on Ni)", "starting_structure": "a calculated one from the Alexandria database"}, "ground_state": {"method": "r²SCAN+U", "program": "dft", "energy_above_hull_meV_per_atom": 7, "magnetic_order": "ferrimagnetic"}, "notes_on_the_results": {"notes": ["In this calculation it is an insulator.", "All of one atom's couplings add up to: Ni1 +42.8, Ni2 +39.8 meV. In such a sum each counts as positive where it favours this order. The model fades them out between 7 and 14 Å, and each sum is of the faded ones, though the chief couplings are given whole. In the model, parallel spins lie 42 meV per spin above this order, with the structure held.", "In the model this order is stable against every small turn, so no spiral, canting or other order lies lower.", "The magnons are from linear spin-wave theory without anisotropy, and long waves travel at 15 km/s.", "The response is on a k-mesh of 196 points, with a smearing of 0.05 eV.", "For Cr, Mn, Fe and Ni, r²SCAN's couplings are usually too strong (judging by Alaei et al., arXiv:2504.15764). Classical spins order too low, which partly hides that in the temperature.", "The remaining notes are on the crystal's structure and ground state.", "Its opposed Ni moments are equal, as in an antiferromagnet, and it counts as ferrimagnetic only because no symmetry relates their sites."]}, "run_times": {"this_property": ["r²SCAN single point (10 atoms, 5×5×5 k-mesh, spin-polarised, light settings): 16 s on 4 vCPUs (AMD EPYC).", "r²SCAN single point with exchange couplings (10 atoms, 196 k-points, spin-polarised): 4.3 min on 4 vCPUs (Intel Xeon).", "UppASD, classical Heisenberg Monte Carlo temperature scan with the model's ground state and spin waves (2 spins and 200 couplings per cell, supercells of some thousands of spins): 2.6 min on 2 vCPUs (AMD EPYC).", "Together these used 24 vCPU-minutes."]}}